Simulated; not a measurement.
{"formula": "Sc3Ni4Ge2Si2", "space_group": "Immm", "property": "Bader charges", "method": {"name": "r²SCAN, with Bader's analysis of the density", "program": "our DFT code", "known_error": "In our tests on over 100 crystals, our DFT code's and VASP's mean charges of an element differed by 0.01 e in the median, and by about 0.3 e at most, in perchlorates, where our DFT code's match a calculation with all the electrons."}, "notes": ["A Bader charge is not an oxidation state: in a salt it's usually smaller, and in an alloy it also counts how the atoms share the space.", "Our own script averages the atoms' charges, and gives any maximum of the density on a bond between two like atoms of a non-metal or metalloid to those atoms.", "Electrons between the atoms, as in an electride, count as an atom's unless the density has a maximum there."], "values": {"mean_charges_e": {"Sc": 1.58, "Ni": -0.53, "Ge": -1.12, "Si": -0.18}, "mean_basin_volumes_Å3": {"Sc": 10.5, "Ni": 13.8, "Ge": 21.4, "Si": 14.7}}, "structure": {"cell": {"a": 3.832, "b": 6.484, "c": 12.781}, "sites": [["Sc", "2a", 0, 0, 0], ["Sc", "4j", 0.5, 0, 0.3726], ["Ni", "8l", 0, 0.3038, 0.3184], ["Ge", "4h", 0, 0.1966, 0.5], ["Si", "4i", 0, 0, 0.2193]], "relaxed_in": "r²SCAN", "starting_structure": "a calculated one from the Open Quantum Materials Database"}, "ground_state": {"method": "r²SCAN", "program": "our DFT code", "energy_above_hull_meV_per_atom": 0, "magnetic_order": "none"}, "run_times": {"this_property": ["Our DFT code, r²SCAN single point with Bader charges (11 atoms, 648 k-points): 15 s on 16 vCPUs (AMD EPYC)."]}}